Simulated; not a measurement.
{"material": "amorphous SiO₂/largely crystalline HfO₂ with an oxide layer of 75% Pa and 25% In", "family": "dipole layers between amorphous silica and largely crystalline hafnia", "design": {"dopant": "In", "codopant": "Pa", "share": 75}, "added_cations_1e14_per_cm2": {"In": 1.81, "Pa": 5.44}, "method": "Learned potentials made this structure. NEP89 quenched the two films, and PET-MAD relaxed them, and then, with every mass set to 25 u, melted the middle of the stack at 5000 K, held it at 3200 K for 4.5 ps, cooled it to 1400 K in 9 ps and then to 100 K, and relaxed it. r²SCAN at 500 eV (PAW, Γ point, dipole correction) then relaxed it for up to 12 steps, towards 0.12 eV/Å. Atoms tagged 0 stayed where the potentials put them, and those tagged 2 moved as one body. The undoped stacks' and crystalline oxides' values were calculated beforehand in the DFT code, with the same PAW files. A threshold shift is the vacuum step of a blank, which is the same stack with a layer of HfO₂, less this stack's.", "check_against_measurements": "This method missed its check: for six elements, differences between mean shifts were 0.32 V off, where 0.25 was allowed and predicting no change gives 0.44. That supports a large change's direction, and not its size. The other quantities are unchecked. No measured shift was compared for In. No measured shift was compared for Pa.", "limits": "There is no silicon channel, gate metal or fixed charge, and the layer was put at the interface by hand. The potentials have no explicit long-range electrostatics. PET-MAD's energies favour large dipoles more than r²SCAN's do, so it probably exaggerates differences between layers. The slab's free faces can set its gap. The melt's height is fixed by an assumed volume for each oxide, which the added thickness mostly repeats.", "note": "This is one small glass. Its step scatters from glass to glass by 0.6 to 1.2 V, depending on the layer, so only the mean of many is a prediction. A state's shares are as the DFT code divides it among the atoms, and another division would give other shares.", "zero_of_the_shifts": "The blank only adds HfO₂ to HfO₂, which should shift nothing, yet its vacuum step lies 0.26 ± 0.05 V from that of the stack with no layer, for an unknown cause. So the zero of these shifts is unsure by about that much, and those from the blank were mostly more negative than the measured ones. This layer's mean shift is negative from the blank and positive from the stack with no layer, so the calculation doesn't show which way it moves a threshold.", "threshold_shift_of_all_cells_V": {"mean": -0.176, "standard_error": 0.06, "cells": 127, "mean_from_the_stack_with_no_layer": 0.085}, "r2SCAN": {"vacuum_step_hafnia_less_silica_eV": -1.224, "slab_gap_eV": 3.055, "highest_filled_state_shares": {"O": 0.95, "Si": 0.0, "Hf": 0.05, "Pa": 0.0, "In": 0.0}, "lowest_empty_state_shares": {"O": 0.12, "Si": 0.0, "Hf": 0.01, "Pa": 0.86, "In": 0.0}, "threshold_shift_V": -0.456, "largest_force_left_eV_per_angstrom": 0.107, "dopants": {"In": {"effective_coordination_number": 4.95, "oxygen_bond_angstrom": 2.136, "share_of_its_oxygens_on_Si": 0.6, "share_of_its_oxygens_on_Hf": 0.5}, "Pa": {"effective_coordination_number": 5.11, "oxygen_bond_angstrom": 2.154, "share_of_its_oxygens_on_Si": 0.34, "share_of_its_oxygens_on_Hf": 0.59}}, "Si_O_Si_bridges": 41, "oxygens_on_one_Si": 14, "O_O_bonds": 0}, "structure_from_the_learned_potentials": {"cell_angstrom": [10.5, 10.5, 30.0], "elements": "O O Si O O Si O Si Si O O O Si O O O O O O O O O O Si O O O O O Si Si O Si Si O O O O Si O O O O Si Si O Si Si Si O O Si Si O Si O O O Si O O O Si O Si O O Si O O O Si O O Hf O O O Hf O Hf O O O O O O Hf O O Hf O O O O O Hf O Hf O Hf O Hf O Hf Hf O Hf Hf Hf O Hf O O Hf O O Hf O Hf O Hf O O O O O O O O Hf Hf O Hf O O O O Hf O Hf O O O O O O Pa Pa Pa O O In Pa O O O O O O O In O O Pa O O O Pa O", "tags": "10111001000001111011110001100110010111100010001010000010110100100001101012122121121112211211112112221122221222212121212211221221111211122221121211111111111111111111111111", "positions_angstrom": [[7.009, 8.523, 11.588], [4.267, 9.809, 8.982], [6.319, 0.307, 14.928], [10.084, 3.564, 10.991], [3.199, 1.222, 10.182], [1.011, 0.326, 6.934], [6.202, 9.382, 7.061], [0.194, 10.085, 11.406], [4.406, 6.244, 7.403], [1.91, 1.123, 5.833], [3.037, 5.492, 7.794], [6.726, 3.792, 5.373], [10.164, 8.204, 6.822], [1.276, 6.838, 10.063], [10.231, 1.128, 11.214], [1.919, 2.678, 19.065], [7.788, 2.396, 11.759], [7.624, 4.59, 7.792], [3.553, 6.004, 11.563], [1.674, 9.747, 10.636], [0.311, 7.786, 15.815], [4.976, 2.446, 11.61], [8.337, 10.475, 8.052], [10.288, 6.881, 9.363], [7.386, 8.302, 9.1], [1.761, 4.002, 9.516], [9.382, 9.353, 10.782], [5.408, 3.419, 7.655], [9.9, 5.67, 8.357], [2.027, 6.461, 11.465], [5.871, 8.536, 12.76], [10.489, 1.35, 7.64], [3.357, 1.663, 6.36], [1.17, 3.838, 11.015], [8.288, 2.269, 6.72], [2.231, 2.931, 11.816], [1.094, 5.191, 11.943], [3.274, 0.921, 12.912], [8.174, 8.295, 10.535], [9.252, 4.658, 5.87], [2.946, 2.609, 7.641], [0.332, 9.541, 6.208], [6.316, 4.267, 12.902], [2.288, 4.052, 7.969], [7.985, 3.82, 6.401], [8.599, 2.178, 9.356], [9.14, 2.268, 10.869], [4.647, 9.438, 7.44], [2.769, 10.326, 9.518], [0.233, 6.815, 6.187], [1.908, 10.267, 8.159], [6.268, 4.406, 8.645], [8.918, 1.454, 7.958], [4.84, 5.424, 6.037], [10.256, 3.562, 15.52], [10.433, 8.205, 8.436], [5.969, 7.008, 13.305], [6.454, 3.98, 10.171], [7.622, 9.087, 7.715], [9.098, 6.916, 10.503], [4.16, 0.255, 6.587], [5.475, 5.844, 8.612], [3.467, 1.891, 11.617], [4.175, 7.852, 7.193], [10.364, 5.351, 6.825], [8.543, 8.26, 6.662], [1.026, 4.237, 6.968], [6.386, 3.255, 11.636], [9.797, 10.084, 16.83], [4.233, 2.712, 5.443], [0.513, 9.774, 12.937], [5.255, 3.833, 6.059], [0.495, 8.898, 18.78], [6.636, 0.736, 24.566], [6.37, 2.503, 20.411], [6.64, 4.235, 24.576], [1.385, 0.734, 24.567], [5.161, 9.654, 18.551], [2.681, 9.476, 24.198], [8.881, 7.297, 17.55], [6.397, 5.832, 20.345], [9.406, 2.484, 22.807], [7.463, 3.96, 19.586], [6.507, 7.894, 16.361], [5.428, 5.961, 18.579], [9.078, 7.736, 24.619], [6.684, 5.982, 22.614], [5.197, 1.01, 17.713], [7.85, 4.792, 16.873], [6.681, 9.486, 22.609], [1.52, 6.066, 20.542], [5.532, 5.164, 15.489], [5.436, 0.706, 21.041], [8.106, 9.23, 19.792], [6.686, 2.492, 22.613], [2.387, 10.439, 18.368], [9.001, 4.754, 18.454], [1.433, 5.98, 22.614], [2.683, 2.48, 24.2], [6.637, 7.737, 24.568], [9.385, 7.859, 19.41], [7.027, 1.045, 19.016], [7.933, 9.482, 24.193], [4.153, 9.478, 22.807], [0.019, 0.734, 23.093], [7.934, 2.482, 24.197], [0.033, 4.483, 16.851], [7.934, 5.982, 24.2], [2.682, 5.977, 24.202], [0.018, 7.732, 23.094], [3.826, 7.73, 24.625], [6.241, 9.543, 20.225], [3.831, 4.228, 24.626], [2.525, 7.83, 17.255], [5.267, 7.73, 23.097], [0.382, 0.638, 20.871], [4.156, 5.98, 22.814], [1.295, 9.468, 16.928], [1.385, 7.729, 24.57], [0.022, 4.233, 23.097], [0.416, 6.046, 18.789], [3.429, 3.79, 18.54], [9.078, 0.73, 24.618], [9.405, 9.484, 22.801], [5.673, 7.7, 20.892], [3.826, 0.724, 24.62], [1.436, 2.49, 22.613], [4.869, 0.387, 15.697], [0.198, 4.375, 20.953], [0.18, 7.723, 21.02], [1.355, 6.194, 16.877], [5.272, 4.232, 23.101], [5.419, 4.226, 21.051], [0.439, 2.54, 20.214], [9.569, 2.694, 18.781], [4.158, 2.482, 22.813], [1.432, 9.481, 22.611], [9.081, 4.231, 24.62], [5.267, 0.73, 23.095], [7.393, 10.397, 16.102], [8.482, 8.533, 16.098], [1.389, 4.232, 24.575], [8.71, 7.627, 14.274], [9.406, 5.983, 22.811], [3.851, 7.152, 14.953], [9.074, 2.475, 15.857], [8.335, 6.194, 19.895], [4.78, 6.996, 16.847], [7.129, 3.617, 15.299], [2.994, 1.831, 14.987], [3.084, 5.213, 17.119], [4.833, 2.485, 19.133], [2.562, 9.373, 13.242], [10.391, 6.582, 13.922], [1.056, 2.742, 15.052], [1.657, 7.483, 12.675], [3.605, 2.28, 16.953], [1.405, 5.66, 14.852], [2.726, 7.781, 20.366], [3.76, 3.579, 14.173], [6.576, 1.776, 14.279], [8.542, 1.2, 17.502], [4.349, 8.861, 12.355], [9.461, 4.531, 14.427], [4.492, 5.569, 13.585], [6.403, 9.632, 13.839], [2.18, 10.266, 15.244], [6.499, 2.357, 16.864], [1.9, 9.581, 20.239], [3.014, 4.987, 20.022]]}, "structure_after_r2SCAN": {"cell_angstrom": [10.5, 10.5, 30.0], "elements": "O O Si O O Si O Si Si O O O Si O O O O O O O O O O Si O O O O O Si Si O Si Si O O O O Si O O O O Si Si O Si Si Si O O Si Si O Si O O O Si O O O Si O Si O O Si O O O Si O O Hf O O O Hf O Hf O O O O O O Hf O O Hf O O O O O Hf O Hf O Hf O Hf O Hf Hf O Hf Hf Hf O Hf O O Hf O O Hf O Hf O Hf O O O O O O O O Hf Hf O Hf O O O O Hf O Hf O O O O O O Pa Pa Pa O O In Pa O O O O O O O In O O Pa O O O Pa O", "tags": "10111001000001111011110001100110010111100010001010000010110100100001101012122121121112211211112112221122221222212121212211221221111211122221121211111111111111111111111111", "positions_angstrom": [[7.034, 8.496, 11.59], [4.267, 9.809, 8.982], [6.418, 0.264, 14.841], [10.114, 3.528, 11.026], [3.161, 1.222, 10.176], [1.011, 0.326, 6.934], [6.202, 9.382, 7.061], [0.226, 10.053, 11.367], [4.406, 6.244, 7.403], [1.91, 1.123, 5.833], [3.037, 5.492, 7.794], [6.726, 3.792, 5.373], [10.164, 8.204, 6.822], [1.278, 6.842, 10.062], [10.311, 1.101, 11.107], [2.267, 2.371, 19.212], [7.825, 2.318, 11.725], [7.624, 4.59, 7.792], [3.563, 5.976, 11.539], [1.713, 9.678, 10.617], [0.546, 7.423, 15.728], [5.026, 2.35, 11.581], [8.337, 10.475, 8.052], [10.288, 6.881, 9.363], [7.386, 8.302, 9.1], [1.755, 3.998, 9.507], [9.39, 9.349, 10.756], [5.408, 3.419, 7.655], [9.9, 5.67, 8.357], [2.049, 6.457, 11.447], [5.956, 8.469, 12.803], [10.489, 1.35, 7.64], [3.357, 1.663, 6.36], [1.198, 3.819, 11.007], [8.288, 2.269, 6.72], [2.317, 2.986, 11.806], [1.096, 5.186, 11.913], [3.245, 0.896, 12.889], [8.188, 8.285, 10.524], [9.252, 4.658, 5.87], [2.946, 2.609, 7.641], [0.332, 9.541, 6.208], [6.36, 4.184, 12.868], [2.288, 4.052, 7.969], [7.985, 3.82, 6.401], [8.599, 2.178, 9.356], [9.185, 2.225, 10.849], [4.647, 9.438, 7.44], [2.773, 10.315, 9.51], [0.233, 6.815, 6.187], [1.908, 10.267, 8.159], [6.268, 4.406, 8.645], [8.918, 1.454, 7.958], [4.84, 5.424, 6.037], [10.309, 3.277, 15.531], [10.433, 8.205, 8.436], [5.961, 6.918, 13.258], [6.461, 3.948, 10.164], [7.622, 9.087, 7.715], [9.099, 6.906, 10.494], [4.16, 0.255, 6.587], [5.475, 5.844, 8.612], [3.485, 1.868, 11.611], [4.175, 7.852, 7.193], [10.364, 5.351, 6.825], [8.543, 8.26, 6.662], [1.026, 4.237, 6.968], [6.431, 3.17, 11.604], [9.826, 9.823, 16.536], [4.233, 2.712, 5.443], [0.535, 9.773, 12.895], [5.255, 3.833, 6.059], [0.456, 8.668, 18.621], [6.576, 0.409, 24.425], [6.467, 2.146, 20.321], [6.58, 3.909, 24.435], [1.325, 0.407, 24.425], [5.244, 9.392, 18.431], [2.621, 9.15, 24.056], [8.789, 7.343, 17.314], [6.437, 5.456, 20.238], [9.346, 2.157, 22.666], [7.686, 3.621, 19.786], [6.349, 7.766, 16.257], [5.38, 5.354, 18.519], [9.018, 7.409, 24.477], [6.624, 5.656, 22.473], [5.374, 0.735, 17.557], [8.035, 4.503, 17.033], [6.621, 9.159, 22.468], [1.456, 5.829, 20.419], [5.674, 5.096, 15.447], [5.467, 0.372, 20.914], [8.12, 8.99, 19.756], [6.626, 2.165, 22.471], [2.371, 10.127, 18.256], [9.208, 4.334, 18.577], [1.373, 5.653, 22.473], [2.623, 2.153, 24.059], [6.577, 7.41, 24.426], [9.335, 7.613, 19.197], [7.165, 0.836, 18.836], [7.873, 9.156, 24.052], [4.093, 9.152, 22.666], [-0.041, 0.407, 22.952], [7.874, 2.155, 24.056], [0.205, 4.125, 16.878], [7.874, 5.656, 24.058], [2.622, 5.651, 24.061], [-0.042, 7.406, 22.952], [3.766, 7.403, 24.483], [6.24, 9.187, 20.142], [3.771, 3.901, 24.485], [2.626, 7.505, 17.257], [5.207, 7.403, 22.955], [0.384, 0.322, 20.766], [4.096, 5.653, 22.672], [1.33, 9.144, 16.788], [1.325, 7.403, 24.428], [-0.038, 3.906, 22.956], [0.359, 5.856, 18.643], [3.728, 3.602, 18.566], [9.018, 0.403, 24.476], [9.345, 9.157, 22.66], [5.673, 7.335, 20.721], [3.766, 0.398, 24.479], [1.376, 2.163, 22.472], [4.909, 0.32, 15.466], [0.144, 4.092, 20.752], [0.124, 7.469, 20.862], [1.458, 5.847, 16.808], [5.212, 3.905, 22.959], [5.371, 3.853, 20.876], [0.708, 2.235, 20.214], [9.816, 2.304, 18.765], [4.098, 2.156, 22.672], [1.372, 9.154, 22.469], [9.021, 3.904, 24.479], [5.207, 0.403, 22.953], [7.251, 10.367, 16.226], [8.242, 8.45, 15.882], [1.329, 3.906, 24.434], [8.812, 7.389, 14.232], [9.346, 5.656, 22.669], [3.816, 6.789, 14.94], [9.1, 2.238, 15.905], [8.308, 5.95, 19.656], [4.758, 6.679, 16.847], [7.236, 3.531, 15.339], [3.059, 1.705, 15.006], [3.197, 4.903, 17.046], [4.989, 2.111, 19.012], [2.56, 9.323, 13.203], [10.487, 6.316, 13.925], [1.058, 2.454, 14.963], [1.689, 7.421, 12.71], [3.648, 2.051, 16.942], [1.416, 5.26, 14.797], [2.683, 7.495, 20.272], [3.886, 3.431, 14.176], [6.813, 1.658, 14.181], [8.802, 0.889, 17.504], [4.468, 8.963, 12.502], [9.465, 4.299, 14.513], [4.561, 5.407, 13.529], [6.694, 9.43, 13.946], [2.265, 10.068, 15.219], [6.39, 2.348, 16.705], [1.844, 9.287, 20.116], [2.953, 4.792, 19.902]]}, "run_times": ["melt and quench of 2 cells with the learned potential PET-MAD, 64 runs (170 atoms): 4,447 to 6,312 s each on 4 vCPUs (AMD EPYC).", "r²SCAN relaxation, 128 runs (170 atoms): 335 to 3,341 s each on 16 vCPUs (AMD EPYC, Intel Xeon).", "HSE06 single point, 4 runs (170 atoms): 583 to 734 s each on 16 vCPUs (AMD EPYC)."]}